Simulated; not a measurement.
{"formula": "Sr2MgSbAs", "space_group": "Cmc2_1", "property": "dielectric response", "method": {"name": "r²SCAN perturbation theory for the field, and r²SCAN+rVV10 finite displacements for the vibrations, at 0 K", "program": "dft", "known_error": "In our tests against measurements, in r²SCAN, electronic permittivities of main-group and closed-shell compounds were typically 4% too high (65 crystals), and static ones under 20 were 4% off (85, mostly measured at room temperature)."}, "notes": ["In our tests on crystals that have gaps under 1.5 eV and no Pb or Bi, the electronic permittivity was up to 40% off.", "The indices and the reflectance, at normal incidence, hold well below the gap and above the vibrations, and the polarisability is by Clausius and Mossotti's relation. A single permittivity is a mean over directions, and the single index and the reflectance follow from the mean electronic permittivity. The principal indices are listed lowest first, and the birefringence is their spread.", "Tensors have x along a and y in the plane of a and b, and a Born tensor is that of the atom at its site's listed position, with a row for each direction of the field. An element's sites are numbered in the structure's order.", "The listed frequencies are harmonic, at Γ and transverse, with each degenerate set given once. Stability away from Γ wasn't calculated.", "The static permittivity is for a cell that keeps its shape, so it leaves out any part from a piezoelectric strain.", "The values leave out spin–orbit coupling.", "The remaining notes are on the crystal's structure and ground state.", "The gap in r²SCAN+rVV10 is typically 20 to 30% too narrow, by our tests."], "caution": "Some of these results are doubtful; see the notes after them.", "structure": {"cell": {"a": 4.555, "b": 17.025, "c": 8.041}, "sites": [["Sr", "4a", 0, 0.0393, 0], ["Sr", "4a", 0, 0.2129, 0.3603], ["Mg", "4a", 0, 0.403, 0.1572], ["Sb", "4a", 0, 0.4332, 0.7966], ["As", "4a", 0, 0.1697, 0.7377]], "relaxed_in": "r²SCAN+rVV10", "starting_structure": "a calculated one from the Open Quantum Materials Database"}, "values": {"static_permittivity": 13.8, "electronic_permittivity": 7.99, "ionic_permittivity": 5.84, "refractive_index": 2.83, "principal_refractive_indices": [2.792, 2.843, 2.843], "birefringence": 0.05, "reflectance_below_the_gap": 0.228, "electronic_polarisability_Å3_per_formula_unit": 26.0, "static_permittivity_tensor": [[13.3, 0, 0], [0, 14.3, 0], [0, 0, 13.9]], "electronic_permittivity_tensor": [[8.08, 0, 0], [0, 7.8, 0], [0, 0, 8.08]], "born_charges_e": [{"site": "Sr1", "mean": 2.01, "tensor": [[2.17, 0, 0], [0, 1.44, -0.11], [0, -0.08, 2.44]]}, {"site": "Sr2", "mean": 2.33, "tensor": [[2.25, 0, 0], [0, 2.93, -0.46], [0, -0.4, 1.81]]}, {"site": "Mg", "mean": 1.7, "tensor": [[1.96, 0, 0], [0, 1.41, -0.06], [0, 0.17, 1.72]]}, {"site": "Sb", "mean": -2.95, "tensor": [[-2.99, 0, 0], [0, -2.69, 0.45], [0, 0.08, -3.19]]}, {"site": "As", "mean": -3.09, "tensor": [[-3.39, 0, 0], [0, -3.09, -0.23], [0, -0.04, -2.78]]}], "infrared_active_frequencies_cm-1": [56, 81, 87, 88, 91, 105, 114, 118, 120, 123, 132, 137, 141, 142, 143, 156, 160, 186, 216, 255, 258, 261], "permittivity_that_each_adds": [0.24, 0.04, 0.09, 0.01, 0.01, 0.26, 0.93, 0.04, 0.07, 0.01, 0.55, 0.0, 1.21, 0.02, 0.43, 0.59, 0.31, 0.43, 0.03, 0.12, 0.4, 0.05], "other_optical_frequencies_cm-1": [78, 106, 113, 116, 258], "highest_polar_longitudinal_frequency_cm-1": 280}, "ground_state": {"method": "r²SCAN+rVV10", "program": "dft", "energy_above_hull_meV_per_atom": 5, "magnetic_order": "none"}, "notes_on_the_results": {"notes": ["The least direct gap is only 1.34 eV in r²SCAN+rVV10, whose gaps are usually too narrow, so the electronic permittivity and the figures that grow with it may be too large. In our tests r²SCAN's ε∞ was 7% above measurement in GaAs, but 29% in Cu₂O, whose band edge has d states.", "Of the 5.84 that the ions add to the mean permittivity, 1.21 comes from the vibration at 141 cm⁻¹ (kinetic energy 59% Sr, 30% Sb and 11% As), 0.93 from that at 114 cm⁻¹ (61% Sb and 35% Sr) and 0.59 from that at 156 cm⁻¹ (66% As and 28% Sr). The lowest vibration that adds 0.1 or more is at 56 cm⁻¹ (42% Sr, 41% Sb and 15% As), and adds 0.24. The polar vibrations' mean frequency, weighted by what each adds and taken over inverse squares, is 125 cm⁻¹.", "The lowest optical vibration's kinetic energy is 42% Sr, 41% Sb and 15% As, and the highest one's 87% Mg."]}, "run_times": {"this_property": ["r²SCAN+rVV10 finite-difference Γ-point phonons with their ground state (10 atoms, 80 k-points): 96 s on 16 vCPUs (AMD EPYC).", "r²SCAN DFPT permittivity and Born charges with their ground state (10 atoms, 80 k-points, further k-points of its own for the field's response): 62 s on 16 vCPUs (AMD EPYC).", "Together these used 42 vCPU-minutes."]}}